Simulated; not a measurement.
{"film": "amorphous InGaZnO₄ (cooled at 3 K/ps)", "defect": "an oxygen vacancy", "series": "Oxygen vacancies in amorphous InGaZnO₄ (cooled at 3 K/ps), from site to site", "method": "Plane-wave PAW DFT in our DFT code, at the one k-point (¼, ¼, ¼) and at the film's own fixed lattice. r²SCAN found the structures, with the middle of a smooth cutoff at 330 eV in the searches and then at 540 eV. HSE06, DD-PBE0 and HISS are single points at those structures, at 510 eV. DD-PBE0 has 1/ε∞ = 0.275 of exact exchange, by the film's calculated ε∞, and HISS is a double range-separated hybrid. An even number of electrons was relaxed without spin, and then tested for a lower magnetic state in r²SCAN, but in the hybrids only at saddles with a narrow gap. \"HSE06, relaxed\" is no single point, but has each structure converged again in HSE06. At each charge DFT relaxed starting structures about the site, and for a full shell that stayed there a learned potential proposed more. The lowest form at the site was taken, which needn't be the lowest in the cell. Where hops were searched, it then settled, step by step, into any lower minimum that it reaches with its electrons kept, either over less than 0.2 eV or, if that minimum is no hop away, by a way no higher than its lowest hop. Values are for the settled form unless they say otherwise. A vacancy lies at that O site of the perfect film which is left over when all O are matched to those by the least movement, so it can move while trapped electrons stay on some of the same metals. An ionised one often settles at another site, and its main level then includes that move. Annealing, which wasn't done, would let an ionised one find lower sites and the glass close up further about it, and so raise its levels. A formation energy has the Fermi level at the conduction edge, counts O from ½O₂ and H from ½H₂ at rest, and has Kumagai and Oba's correction for a charge's images. A level (q/q′) is the Fermi level at which those charges tie. Levels are counted from the same method's conduction edge in the perfect cell, with its atoms at rest, so a negative one is in the gap and a positive one in the band. That edge is at Γ, from a 2×2×2 mesh. Electrons that spread over more than a quarter of the atoms are the band's, and give no value. Atoms' shares and charges, lengths and harmonic wavenumbers are r²SCAN's. A free energy adds the ideal gas and three modes for each atom that comes or goes, and no other change in the film's vibrations or edges. To see whether the glass itself had relaxed, each full shell's form was undone, with any missing O put back in the best of up to 25 holes. A form one hop away wasn't, and may include such a gain. It's the end of one of the lowest few hops, and others may end lower. In, Ga and Zn count as bonded to O within 2.65, 2.35 and 2.5 Å, and to H within 2.45, 2.2 and 2.25. A bond to O is broken or made if it passes that by 0.15 Å on both sides. Coordinates are in Å from the O, the vacant site, the H or the middle of two H.", "film's_making": "The film is modelled by 8 cubic, periodic and stoichiometric cells of 168 atoms, with no surface and no hydrogen of their own. A learned potential cooled each from a melt, at 3 K/ps from 1,900 to 700 K, at no pressure. r²SCAN relaxed the cells to zero pressure, though a cube keeps a shear stress of about 1 GPa, and aged them: it put a vacancy (neutral, and +2) or a proton at each O, or a hydride beside each metal atom, relaxed, undid that and relaxed again, and kept any form that was over 0.04 eV lower with no O–O or metal–metal bond. A wider search can still find lower ones. A sputtered or ALD film isn't made so, and its structure may differ.", "known_errors": "At 34 sites r²SCAN's search was repeated with twice the effort and another seed. Of their 60 forms, 49 kept their energy within 0.05 eV. Seven came out lower, by up to 0.4 eV (about 30% of r²SCAN's gap), and four higher, by up to 0.75. Forms in five compositions were relaxed again in cells eight times as large, in r²SCAN at the lower cutoff and with no new search. Some bare vacancies then gave their electrons to the band, and fell by 0.4 to 1.5 eV (30% of r²SCAN's gap or more), so the small cell can hold forms that a film wouldn't. They were all three neutral ones whose filled level lay within 0.3 eV of the conduction edge, three of 13 from there to 0.7, and seven of nine at +1 within 0.6, but none of 13 deeper forms. With electrons kept at the defect, 39 levels moved by 0.05 eV (root mean square; 4% of that gap), and 81 formation energies by 0.06, but 20 others, in which more than five atoms move over 0.5 Å, by 0.18 (15%). At the same structures, 16 r²SCAN levels differed in VASP by 0.04 eV, and 40 formation energies by 0.07 (root mean squares; 3 and 5% of the gap). From each method's conduction edge, 29 levels lay on average 0.57 eV higher in r²SCAN than in the RPA with G₀W₀'s edge, and 0.40 higher in HSE06 (19 and 14% of G₀W₀'s gap). DD-PBE0's and HISS's differed from the RPA's by 2 and 5% of it (root mean squares), though their gaps are 17% wider. Where the ionised vacancy barely stays at its site, how far it settles depends on the search. ", "lab_check": "We found no measured thermodynamic level or formation energy of this defect in an amorphous film, so those and their trends with composition are unchecked. In crystalline ZnO, each method makes the vacancy deep, with no stable +1 charge, as is observed. Its filled level's depth there was 32% (1.0 eV) less than its absorption peak's energy in HSE06, which misses our bar of 0.8 eV, and 9 to 11% less in DD-PBE0 and HISS. With no bar set, 53 neutral vacancies' filled levels in amorphous InGaZnO₄ were compared with the mean optical depths of states in two sorts of transistor, which were put down to vacancies only by comparison with DFT. On average HSE06's were 17 and 31% too shallow, DD-PBE0's 36 and 13% too deep, and HISS's within 15%. HSE06's gap of amorphous InGaZnO₄ is 21% under measured ones, and DD-PBE0's and HISS's are 8 to 9% over.", "cell": {"atoms": "In24 Ga24 Zn24 O96", "side_Å": 12.8, "film's_density_g/cm³": 5.88}, "site": "cell 8, site 120 (InGaZn2), an O that was chosen at random, apart from its cell's others", "that_O_in_the_perfect_film": {"its_metals_(and_how_many_O_each_has)": "Ga at 1.81 Å (4 O), Zn at 1.97 Å (4 O), In at 2.14 Å (6 O), Zn at 2.19 Å (5 O)", "Bader_charge_e": -1.31, "electron's_potential_energy_over_the_mean_at_O_eV": 0.01, "atoms_within_3.5_Å_xyz": "O 0.00 0.00 0.00; Ga 0.42 -1.62 -0.69; Zn 0.09 1.73 -0.93; In 1.01 0.60 1.79; Zn -1.75 -0.62 1.16; O -1.15 -2.28 0.13; O -1.14 0.92 2.27; O 1.60 2.15 0.33; O -1.41 2.61 -0.10; O -0.35 -1.86 -2.35; O 2.83 -0.27 1.05; O 0.55 1.33 -2.74; O 1.88 -2.64 -0.48; O 1.14 -1.32 2.88"}, "cell's_gap_eV": {"r²SCAN": 1.43, "HSE06": 2.55, "DD-PBE0": 3.5, "HISS": 3.5, "HSE06, relaxed": 2.6}, "calculated_static_permittivity_in_the_correction": 12.8, "charges": [{"charge": "+2", "starting_structures": "27", "film's_change": {"furthest_move": "O by 1.20 Å", "move_over_0.5_Å": "3 O and 2 Zn", "bonds_broken": "2 Zn–O", "bonds_made": "1 Ga–O and 2 Zn–O"}, "atoms_within_3.5_Å_xyz": "Ga 0.68 -1.71 -0.54; O 1.85 -0.77 0.59; In 0.87 0.63 1.82; O -0.90 -2.10 0.39; O -0.45 -1.36 -1.97; O 1.39 2.08 0.32; Zn -1.98 -0.76 1.37; Zn 0.07 2.27 -1.14; O -1.19 0.83 2.19; O -1.52 2.41 -0.08; O 0.60 1.40 -2.73; O 1.05 -1.28 2.98", "formation_energy_eV": {"r²SCAN": 3.29, "HSE06": 3.54, "DD-PBE0": 4.4, "HISS": 4.7, "HSE06, relaxed": 3.6}, "of_which_the_images'_correction_in_r²SCAN_eV": 0.43, "a_lower_form_one_hop_away": {"hop": "the vacancy moves", "barrier_in_r²SCAN_eV": 0.2, "formation_energy_eV": {"r²SCAN": 2.84, "HSE06": 3.03, "DD-PBE0": 3.86, "HISS": 4.05, "HSE06, relaxed": 3.08}}}, {"charge": "+1", "starting_structures": "3, of which 1 gave electrons to the conduction band", "trapped_electrons": {"of_the_highest_filled_level": "Ga with 3 O has 33% (and gains 0.52 e), In with 5 O has 6% (and gains 0.12 e)", "closest_of_those_metals": "Ga–In at 3.15 Å, against 3.38 in the perfect film"}, "film's_change": {"furthest_move": "Zn by 0.49 Å", "bonds_made": "1 Zn–O"}, "trapped_electrons'_Kohn–Sham_level_eV": {"r²SCAN": -0.8, "HSE06": -1.38, "DD-PBE0": -2.24, "HISS": -2.01, "HSE06, relaxed": -1.38}, "formation_energy_eV": {"r²SCAN": 3.84, "HSE06": 3.93, "DD-PBE0": 4.39, "HISS": 4.74, "HSE06, relaxed": 3.96}, "of_which_the_images'_correction_in_r²SCAN_eV": 0.11}, {"charge": "0", "starting_structures": "31, of which 9 gave electrons to the conduction band", "trapped_electrons": {"of_the_highest_filled_level": "Ga with 3 O has 21% (and gains 0.75 e), Zn with 3 O has 16% (and gains 0.35 e)", "closest_of_those_metals": "Ga–Zn at 2.54 Å, against 3.38 in the perfect film"}, "film's_change": {"furthest_move": "Zn by 0.50 Å"}, "atoms_within_3.5_Å_xyz": "Ga 0.41 -1.26 -0.59; Zn 0.09 1.25 -0.81; In 1.00 0.56 1.82; O -1.16 -2.05 0.20; Zn -1.98 -0.68 1.35; O 1.55 2.07 0.33; O -1.13 0.84 2.22; O -1.39 2.35 -0.12; O -0.32 -1.79 -2.27; O 0.52 1.32 -2.70; O 1.79 -2.48 -0.35; O 2.87 -0.22 1.15; O 1.12 -1.35 2.90", "trapped_electrons'_Kohn–Sham_level_eV": {"r²SCAN": -0.93, "HSE06": -1.59, "DD-PBE0": -2.45, "HISS": -2.19, "HSE06, relaxed": -1.58}, "formation_energy_eV": {"r²SCAN": 3.36, "HSE06": 3.2, "DD-PBE0": 3.27, "HISS": 3.66, "HSE06, relaxed": 3.2}}], "level_(+2/0)_from_the_conduction_edge_eV": {"r²SCAN": 0.04, "HSE06": -0.17, "DD-PBE0": -0.57, "HISS": -0.52, "HSE06, relaxed": -0.2}, "that_level_with_the_lower_forms_one_hop_away_eV": {"r²SCAN": 0.26, "HSE06": 0.09, "DD-PBE0": -0.3, "HISS": -0.2, "HSE06, relaxed": 0.06}, "stable_charge_at_the_conduction_edge,_before_any_hop": {"r²SCAN": "+2", "HSE06": "0", "DD-PBE0": "0", "HISS": "0", "HSE06, relaxed": "0"}, "those_methods_agree_on_it": false, "levels_with_every_charge_at_the_chosen_site_eV": {"(+2/+1)": {"r²SCAN": 0.55, "HSE06": 0.39, "DD-PBE0": -0.01, "HISS": 0.03, "HSE06, relaxed": 0.36}, "(+1/0)": {"r²SCAN": -0.47, "HSE06": -0.72, "DD-PBE0": -1.12, "HISS": -1.07, "HSE06, relaxed": -0.76}}, "correlation_energy_U_there,_the_second_electron's_level_less_the_first's_eV": {"r²SCAN": -1.02, "HSE06": -1.11, "DD-PBE0": -1.11, "HISS": -1.11, "HSE06, relaxed": -1.11}, "notes": ["In HSE06 and relaxed HSE06, the other charge is the stable one after that hop."], "note_on_the_runs": "A run of rough relaxations has up to four, with the time of all and the steps of the longest.", "run_times": ["rough r²SCAN relaxations of a search, in our DFT code, 27 runs (167 to 168 atoms): 48 to 571 s each on 8 vCPUs (AMD EPYC, Intel Xeon).", "relaxations with a learned potential, and not DFT, 2 runs (167 atoms): 6 to 8 s each on one shared H100.", "r²SCAN relaxation and single point, in our DFT code, 4 runs (167 to 168 atoms): 213 to 811 s each on 8 vCPUs (AMD EPYC).", "single points in HSE06, DD-PBE0, HISS, with the search for lower states, in our DFT code, 4 runs (167 to 168 atoms): 40 to 119 s each on one H200.", "HSE06 relaxation and single point, in our DFT code, 4 runs (167 to 168 atoms): 20 to 61 s each on one H200.", "the molecule O₂ in each method, in our DFT code (2 atoms): 256 s on 8 vCPUs (AMD EPYC).", "r²SCAN force constants by finite differences, in our DFT code (168 atoms): 249 s on 8 vCPUs (AMD EPYC).", "single points in r²SCAN, HSE06, DD-PBE0, HISS, with the search for lower states, in our DFT code (168 atoms): 112 s on one H200.", "single points in HSE06, with the search for lower states, in our DFT code (168 atoms): 37 s on one H200."]}